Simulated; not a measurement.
{"formula": "La3Rh2Pt2Ge4", "space_group": "Immm", "property": "plasma frequency and Fermi velocity", "method": {"name": "r²SCAN", "program": "The DFT code and BoltzTraP2 26.3.1", "known_error": "In our tests on 28 metals, its plasma frequencies missed the measured ones by 13% in the median and were mostly too high, most of all in the magnets Fe and FeSn, at 1.7 and 2.6 times the measured."}, "notes": ["BoltzTraP2 interpolated the bands from 1149 irreducible k-points. The sums over the Fermi surface are at 300 K, without spin–orbit coupling. The plasma frequency is Drude's, unscreened. All electrons are taken to have one mean free path λ, which isn't calculated. Correlations that make electrons heavier are left out."], "values": {"plasma_frequency_eV": 2.77, "rms_fermi_velocity_1e5_m_per_s": 3.3, "resistivity_times_mean_free_path_1e-16_ohm_m2": 24.2, "lowest_plasma_frequency_eV": 2.33, "highest_plasma_frequency_eV": 3.45, "resistivity_times_mean_free_path_along_best_axis_1e-16_ohm_m2": 15.4, "resistivity_times_mean_free_path_along_worst_axis_1e-16_ohm_m2": 38.0}, "structure": {"cell": {"a": 4.201, "b": 4.328, "c": 25.213}, "sites": [["La", "2a", 0, 0, 0], ["La", "4j", 0.5, 0, 0.3535], ["Rh", "4i", 0, 0, 0.2499], ["Pt", "4j", 0.5, 0, 0.0994], ["Ge", "4i", 0, 0, 0.45], ["Ge", "4j", 0.5, 0, 0.1991]], "relaxed_in": "r²SCAN", "starting_structure": "a calculated one from the Open Quantum Materials Database"}, "ground_state": {"method": "r²SCAN", "program": "dft", "energy_above_hull_meV_per_atom": 0, "magnetic_order": "none"}, "notes_on_the_results": {"notes": ["The plasma frequency is 3.45 eV along a, 2.37 along c and 2.33 along b, with a root mean square of 2.77. On their own k-mesh, these sums have 0.56 states per eV and atom at the Fermi level.", "The resistivity times λ is 15.4 × 10⁻¹⁶ Ω m² along a, 30.9 along b and 38.0 along c, with a harmonic mean of 24.2."]}, "run_times": {"this_property": ["r²SCAN single point with band energies, 7 runs (11 atoms, 200 k-points): from 14 s (bands at 75 k-points) to 50 s (bands at 1,149 k-points) on 16 vCPUs (AMD EPYC), summing to 3.4 min.", "BoltzTraP2, band interpolation and Boltzmann transport, 4 runs (11 atoms, 9 bands): from 3 s (174 irreducible k-points) to 10 s (1,149 irreducible k-points) on 4 vCPUs (AMD EPYC), summing to 21 s.", "Together these used 56 vCPU-minutes."]}}